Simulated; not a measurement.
{"property": "formation energy and charge levels of a defect in a 2D semiconductor or insulator", "host": "monolayer WSSe (Janus 2H)", "formula": "WSSe", "defect": "an adatom of Bi on the S face", "symbol": "Bi_ad", "series": ["Adatoms on the S face, in monolayer WSSe, with what is put in changing", "Monolayers with Bi as an adatom, with the host changing"], "method": "Plane-wave PAW DFT in our DFT code, on a free-standing monolayer that repeats only in its plane, with no symmetry and no vibrations. r²SCAN+rVV10 made 104 rough relaxations in a cell of 48 sites at one k-point, from different sites, remade bonds, random moves and net spins, and from the lowest neutral shapes among 120 relaxations in a learned potential. The search had no starts from the learned potential PET-MAD. In 3,051 other cases its starts gave a neutral form over 0.1 eV (4% of a typical gap) below the other first starts' in 1.0%, and such a form of another defect in 2.4%. That test covered only neutral states. r²SCAN+rVV10 relaxed the lowest few at each charge in the main cell of 108 sites at Γ, and HSE06, which has no dispersion here, relaxed the lowest few of those, and each charge's shape at the next. r²SCAN+rVV10 also tried HSE06's lowest. rev-vdW-DF2 relaxed only r²SCAN+rVV10's lowest, or failing that HSE06's. Each of these three functionals has its own lattice, which is held. Forces were brought under 0.025 eV/Å. The charges from −2 to +2 were tried. The screened hybrid is a single point on HSE06's structure. It is r²SCAN with a share of exact exchange that follows the sheet's calculated screening, from 7% at short range to 100% at long range. Spin–orbit coupling is only in the values that name it, which are single points with any moment along the normal. Each listed charge's lowest state in the main cell was tested by our DFT code's search for lower electronic states. A charged cell is corrected to a lone defect by our own form of the dielectric-slab correction (after Komsa and others, Phys. Rev. X 4, 031044), with r²SCAN+rVV10's static polarisabilities and the far atoms' potentials. The large cell has 243 sites.", "lab_check_and_known_error": "This kind missed its lab check for levels, sites and ionisation energies, and passed it for the type of doping. The levels were measured by tunnelling in Mo and W dichalcogenides on substrates, while these sheets are free, and are themselves uncertain by 0.1 to 0.35 eV. With spin–orbit shifts added, HSE06's one-electron levels missed 21 measured depths by 0.30 eV on average (14% of the gap, against a mark of 10%), mostly by being shallower, and ordered 87% of clearly different pairs rightly. Its charge transition levels missed 12 by 0.29 eV (15%), the screened hybrid's by 0.27 (14%), and both ordered only 55% rightly. HSE06 had the measured type of doping in 24 of 26 cases, and the site, shape or spin in 10 of 14, some of them measured on thicker crystals, and two hosts' ionisation energies missed by 3% on average. Before doubtful measurements were set aside those were 25 of 29, 10 of 15 and, for three hosts, 6%. No formation energy was checked against a measurement. In r²SCAN+rVV10, and mostly in Mo and W dichalcogenides, a cell about twice as large moved formation energies and levels by 0.02 eV on average (under 1% of the mean energy or gap), though a shallow carrier's can move by 0.2. In that functional VASP repeated 49 formation energies to 0.02 eV on average (0.7% of their mean size), and 99 levels to under 0.01 eV (0.3% of the gap). In 59 cases from across this kind, a search with three times the starts found an HSE06 state that was over 0.1 eV lower (4% of a typical gap) at 10 of 195 charges, by up to 0.85 eV, though at none in a Mo or W dichalcogenide.", "definitions": "A defect counts as named while its guests stay near their sites and no other atom leaves its own by most of a bond. Other defects of the same atoms, such as swaps, weren't searched in full. Charge transition levels are thermodynamic, between the lowest shapes and spins found at each charge, and include the weakly screened energy of charging a sheet in vacuum. Of the band gaps, only the screened hybrid's and G₀W₀'s have that energy too, so a level just beyond another method's edge (a negative depth) can be inside a free sheet's gap. The screened hybrid's depths can be a few tenths of an eV too large, as its gap is mostly wider than G₀W₀'s and lacks spin–orbit coupling. A substrate or a dielectric would narrow the gap, and make donors and acceptors shallower. A carrier spreads over the cell if its mean weight on the outer half of the atoms is over 60% of that on all. A charge that is only such a carrier isn't counted, and a method that doesn't hold a charge has no value for its levels. A defect that is positive at mid-gap acts as a donor, and one that is negative as an acceptor, while a neutral one may still be a deep trap. There two charges are given where a level lies within 0.1 eV, and a neutral defect's spread carrier counts as given up. The screening length is 2π times the in-plane polarisability. One-electron levels are Kohn–Sham eigenvalues above that method's valence band, aligned by the far atoms with no charge correction. They're among the ten bands on either side of the last filled one, less those that spread over the cell. Without spin or spin–orbit coupling each holds two electrons. HSE06's solid reservoirs have r²SCAN+rVV10's cells, which are scaled to its own minimum unless they hold layers, chains or molecules. In a limit that is rich in one of the host's elements, the monolayer sets the other's, and no further compound is considered. A method in which the monolayer is unstable against its elements has no such limits. Heights count from the bent sheet, and nearest atoms are in Å from the defect's middle, with z along the normal. Moments are Hirshfeld's. A small v is a vacancy.", "notes": ["Bi_ad(+1) ended with other moments in r²SCAN+rVV10 with spin–orbit coupling than it started with.", "Bi_ad(0) is counted, in r²SCAN+rVV10 and the runs that start from it, with another shape. There: One Bi lies 3.07 Å beyond the sheet's outer plane of atoms, in a hollow, with 3 S at 3.59 Å. No covalent bond's length joins the Bi to the sheet.", "At the charge +2, HSE06 didn't hold a further hole at the defect.", "In HSE06 the level to the charge -1 lies well inside the conduction band, and isn't listed.", "At the charge -2, r²SCAN+rVV10 didn't hold a further electron at the defect."], "host_values": {"vacuum": "Energies count from the mean of the two faces' vacuum levels. In HSE06 that of the S face, at positive z, lies 0.74 eV above the Se face's.", "lattice_constants_Å": {"HSE06": [3.222], "r²SCAN+rVV10": [3.234], "rev-vdW-DF2": [3.238]}, "bonds_in_HSE06_Å": {"W–S": [2.41], "W–Se": [2.52]}, "band_gap_eV": {"HSE06": 2.24, "screened hybrid": 2.76, "r²SCAN+rVV10": 1.85, "rev-vdW-DF2": 1.74, "r²SCAN+rVV10 with spin–orbit coupling": 1.58, "G₀W₀ from r²SCAN, on HSE06's structure": 2.54}, "valence_band_from_the_vacuum_eV": {"HSE06": -5.82, "screened hybrid": -6.12, "r²SCAN+rVV10": -5.67, "rev-vdW-DF2": -5.64, "r²SCAN+rVV10 with spin–orbit coupling": -5.43}, "static_screening_length_in_r²SCAN+rVV10_Å": 41.2, "formation_energy_eV_per_formula_unit": {"HSE06": -2.31, "r²SCAN+rVV10": -2.05, "rev-vdW-DF2": -1.95}}, "formation_energy_when_neutral_eV": {"caution": "Some of these results are doubtful; see the notes after them.", "from solid Bi (R-3m)": {"HSE06": 2.25, "r²SCAN+rVV10": 2.26, "rev-vdW-DF2": 2.43, "r²SCAN+rVV10 in the large cell": 2.26}, "notes_on_the_results": {"caution": ["At the charge 0, r²SCAN+rVV10 has another shape or spin than HSE06, and rev-vdW-DF2 starts from that."]}}, "energy_released_as_the_free_neutral_atom_joins_the_sheet_eV": {"HSE06": 0.04, "r²SCAN+rVV10": 0.29, "rev-vdW-DF2": 0.36, "r²SCAN+rVV10 in the large cell": 0.29}, "charge_with_the_Fermi_level_at_mid_gap": {"HSE06": "0", "screened hybrid": "0", "r²SCAN+rVV10": "0", "rev-vdW-DF2": "0"}, "charges_stable_within_the_gap": {"HSE06": [1, 0], "screened hybrid": [1, 0]}, "charge_transition_levels": [{"transition": "(+1/0)", "caution": "Some of these results are doubtful; see the notes after them.", "from_the_vacuum_eV": {"HSE06": -5.14, "screened hybrid": -5.17, "r²SCAN+rVV10": -5.12, "rev-vdW-DF2": -5.11, "r²SCAN+rVV10 with spin–orbit coupling": -5.1, "r²SCAN+rVV10 in the large cell": -5.1}, "above_the_valence_band_eV": {"HSE06": 0.68, "screened hybrid": 0.95, "r²SCAN+rVV10": 0.54, "rev-vdW-DF2": 0.53, "r²SCAN+rVV10 with spin–orbit coupling": 0.33, "r²SCAN+rVV10 in the large cell": 0.57}, "below_the_conduction_band_eV": {"HSE06": 1.56, "screened hybrid": 1.82, "r²SCAN+rVV10": 1.31, "rev-vdW-DF2": 1.22, "r²SCAN+rVV10 with spin–orbit coupling": 1.25, "r²SCAN+rVV10 in the large cell": 1.28}, "notes_on_the_results": {"caution": ["At the charge 0, r²SCAN+rVV10 has another shape or spin than HSE06, and rev-vdW-DF2 starts from that."]}}], "agreement_of_the_methods": "HSE06, r²SCAN+rVV10 and rev-vdW-DF2 agree on the sign of the formation energy from the elements, and span 0.18 eV, or 7% of the largest. HSE06, screened hybrid, r²SCAN+rVV10 and rev-vdW-DF2 agree on its charge at mid-gap. From the vacuum, the 4 functionals' (+1/0) levels span 0.06 eV, or 3% of HSE06's gap.", "states": [{"charge": 1, "method": "HSE06", "net_spin_μB": 2, "structure": "One Bi lies 2.56 Å beyond the sheet's outer plane of atoms, in line with a site of S along the normal, with 1 S at 2.60 Å.", "largest_moments_μB": ["Bi 1.80"], "Bader_charges_e": ["Bi +0.66"], "one_electron_levels_in_the_gap_eV": {"HSE06": ["1.73: up, empty, 44% on Bi, 24% on W, 23% on S, 9% on Se", "1.47 (×2): down, empty, 72% on Bi, 14% on S, 11% on W", "2.09: down, empty, 33% on W, 29% on Bi, 21% on S, 17% on Se"], "r²SCAN+rVV10 with spin–orbit coupling": ["0.48 (×2): empty", "1.47 (×2): empty"]}, "charge_correction_eV": 0.98, "nearest_atoms": ["Bi 0.00 0.00 4.18", "S 0.00 0.00 1.58", "S 1.62 -2.80 1.62", "S -1.62 -2.80 1.62", "S 3.24 0.00 1.62", "S -3.24 0.00 1.62", "S -1.62 2.81 1.62", "S 1.62 2.81 1.62"]}, {"charge": 0, "method": "HSE06", "net_spin_μB": 3, "structure": "One Bi lies 3.49 Å beyond the sheet's outer plane of atoms, in a hollow, with 3 S at 3.96 Å. No covalent bond's length joins the Bi to the sheet.", "largest_moments_μB": ["Bi 2.81"], "Bader_charges_e": ["Bi +0.06"], "one_electron_levels_in_the_gap_eV": {"HSE06": ["0.36 (×2): up, filled, 94% on Bi", "0.54: up, filled, 78% on Bi, 12% on S, 8% on W"], "r²SCAN+rVV10 with spin–orbit coupling": ["0.23: filled", "1.00: filled"]}, "nearest_atoms": ["Bi 0.00 0.00 5.10", "S 1.61 0.93 1.61", "S -1.61 0.93 1.61", "S 0.00 -1.87 1.61", "S 0.00 3.72 1.61", "S -3.22 -1.86 1.61", "S 3.22 -1.86 1.61"], "next_states_found": [{"higher_by_eV": {"HSE06": 0.4}, "net_spin_μB": 1, "structure": "One Bi lies 2.53 Å beyond the sheet's outer plane of atoms, in line with a site of S along the normal, with 1 S at 2.55 Å."}]}], "lowest_neutral_shapes_of_the_search": [{"method": "r²SCAN+rVV10, roughly, in the small cell", "above_the_lowest_eV": 0.0, "net_spin_μB": 3, "structure": "One Bi lies 3.07 Å beyond the sheet's outer plane of atoms, in a hollow, with 3 S at 3.58 (×2) and 3.60 Å. No covalent bond's length joins the Bi to the sheet."}, {"method": "r²SCAN+rVV10, roughly, in the small cell", "above_the_lowest_eV": 0.31, "net_spin_μB": 1, "structure": "One Bi lies 2.51 Å beyond the sheet's outer plane of atoms, in line with a site of S along the normal, with 1 S at 2.53 Å."}, {"method": "r²SCAN+rVV10, roughly, in the small cell", "above_the_lowest_eV": 0.46, "net_spin_μB": 1, "structure": "One Bi lies 2.80 Å beyond the sheet's outer plane of atoms, in a hollow, with 3 S at 3.33, 3.35 and 3.39 Å."}], "run_times": ["r²SCAN+rVV10 single point in our DFT code (48 atoms): 16 s on 4 vCPUs (AMD EPYC).", "r²SCAN+rVV10 rough relaxations of the search, up to eight in turn, in our DFT code, 21 runs (49 atoms): 93 to 8,030 s each on 4 vCPUs (AMD EPYC 9755).", "relaxations with a learned potential, and not DFT (49 atoms): 3 s on one shared H100.", "r²SCAN+rVV10 single point in our DFT code, 5 runs (108 to 109 atoms): 33 to 308 s each on 16 vCPUs (AMD EPYC, AMD EPYC 9755).", "r²SCAN+rVV10 relaxation in our DFT code, 12 runs (109 atoms): 145 to 2,394 s each on 16 vCPUs (AMD EPYC 9755, Intel Xeon 6975P-C, Intel Xeon Platinum 8488C).", "HSE06 single point in our DFT code (108 atoms): 14 s on one H200.", "HSE06 relaxation in our DFT code, 9 runs (109 atoms): 13 to 31 s each on one H100.", "HSE06 search for a lower electronic state in our DFT code, 3 runs (109 atoms): 30 to 58 s each on one H100.", "r²SCAN+rVV10 search for a lower electronic state in our DFT code, 3 runs (109 atoms): 344 to 835 s each on 16 vCPUs (AMD EPYC 9755).", "screened hybrid single point in our DFT code (108 atoms): 34 s on one H200.", "screened hybrid single point with a search for a lower electronic state in our DFT code, 3 runs (109 atoms): 50 to 96 s each on one H100.", "rev-vdW-DF2 single point in our DFT code (108 atoms): 26 s on 16 vCPUs (AMD EPYC).", "rev-vdW-DF2 relaxation with a search for a lower electronic state in our DFT code, 3 runs (109 atoms): 105 to 276 s each on 16 vCPUs (AMD EPYC 9755).", "r²SCAN+rVV10 spin–orbit single point in our DFT code (108 atoms): 15 s on one H200.", "r²SCAN+rVV10 spin–orbit single point with a search for a lower electronic state in our DFT code, 3 runs (109 atoms): 23 to 66 s each on one H100.", "r²SCAN+rVV10 single point in our DFT code (243 atoms): 15 s on one H200.", "r²SCAN+rVV10 relaxation in our DFT code, 3 runs (244 atoms): 24 to 39 s each on one H100."]}